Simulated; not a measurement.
{"material": "amorphous Ta₅₂Ti₂₁Nb₇Te₂₀ oxide", "nominal_atomic_percent": {"Nb": 2.12, "O": 69.65, "Ta": 15.78, "Te": 6.07, "Ti": 6.37}, "how_its_cells_were_made": "The learned potential PET-MAD-S 1.6 cooled 6 melts of about 100 atoms (starting temperature 3800 to 4300 K) at 83 to 95 K/ps, with its pressure corrected to DFT's, to 45% of their starting temperature, and then to 300 K in a few ps. VASP, in r²SCAN+rVV10 without spin, then relaxed each glass's atoms and volume at 0 K. Springs kept the hot anions from pairing. So fast a quench leaves more disorder than a real glass has, and the composition may really crystallise or unmix.", "cell": "Number 6 of 6. One cell's values scatter about the glass's.", "atoms_in_the_cell": {"Nb": 2, "O": 69, "Ta": 16, "Te": 6, "Ti": 6}, "structure": {"method": "A learned potential's quench, last relaxed in r²SCAN+rVV10 by our DFT code.", "cubic_cell_side_angstrom": 11.215, "positions_angstrom": {"Nb": [[9.92, 0.66, 10.27], [10.16, 8.03, 9.27]], "O": [[1.01, 2.19, 2.41], [0.55, 9.17, 9.25], [6.44, 0.21, 7.18], [8.82, 11.13, 5.57], [0.48, 11.0, 3.91], [3.12, 6.76, 7.93], [9.62, 3.66, 1.73], [8.46, 0.27, 3.2], [10.54, 7.64, 11.15], [4.19, 8.9, 1.07], [4.81, 2.35, 1.63], [2.85, 9.6, 7.6], [8.57, 0.42, 8.45], [3.81, 1.61, 4.04], [2.0, 4.55, 4.2], [6.22, 4.46, 5.81], [0.06, 0.6, 9.05], [6.74, 6.46, 4.09], [2.49, 1.25, 8.17], [6.51, 9.8, 11.02], [0.12, 0.0, 0.6], [3.02, 4.42, 10.0], [9.48, 9.16, 7.8], [10.13, 9.23, 2.5], [0.15, 4.81, 11.03], [4.78, 9.28, 6.1], [6.22, 7.03, 6.75], [2.73, 10.63, 4.87], [4.07, 2.17, 10.13], [1.37, 2.11, 5.22], [10.24, 8.97, 5.03], [6.77, 9.19, 8.19], [6.85, 2.45, 3.73], [7.52, 9.06, 5.41], [9.55, 10.06, 10.75], [4.19, 7.01, 5.24], [2.89, 4.26, 1.4], [6.97, 4.92, 1.97], [5.02, 2.3, 7.44], [7.6, 8.94, 2.74], [1.64, 8.08, 5.6], [1.5, 8.93, 0.99], [10.62, 6.51, 8.32], [8.62, 4.58, 4.15], [6.59, 7.45, 0.6], [5.17, 8.69, 3.38], [7.95, 2.29, 6.34], [0.57, 10.7, 6.83], [4.72, 5.59, 0.21], [6.18, 3.75, 10.83], [10.17, 3.68, 8.96], [4.69, 4.71, 8.24], [5.74, 0.09, 4.6], [8.09, 5.01, 7.71], [2.08, 3.7, 7.41], [4.78, 4.43, 3.47], [8.34, 7.75, 9.68], [2.51, 0.23, 2.03], [8.51, 5.13, 10.8], [6.12, 6.31, 9.43], [9.93, 2.29, 4.2], [2.49, 6.93, 10.6], [1.36, 6.18, 1.91], [10.79, 4.12, 6.3], [2.66, 10.46, 10.22], [8.7, 2.09, 10.59], [11.07, 2.18, 11.09], [4.5, 8.13, 9.78], [5.82, 11.1, 2.04]], "Ta": [[4.43, 3.51, 0.23], [6.51, 8.35, 9.85], [10.9, 9.25, 0.84], [3.24, 7.98, 6.55], [8.81, 9.78, 3.89], [0.69, 9.74, 5.29], [9.8, 3.74, 10.99], [4.09, 6.15, 9.54], [5.94, 7.9, 4.89], [2.0, 1.01, 3.73], [8.06, 10.12, 7.14], [3.59, 2.93, 8.43], [5.98, 9.28, 1.67], [6.78, 5.54, 0.28], [1.67, 10.69, 8.61], [6.58, 4.53, 3.95]], "Te": [[1.52, 1.36, 0.76], [7.09, 1.82, 7.94], [10.26, 4.02, 3.47], [0.64, 2.61, 6.87], [4.41, 11.18, 5.9], [3.06, 5.47, 3.1]], "Ti": [[9.86, 4.91, 7.74], [2.96, 8.8, 11.05], [6.33, 5.41, 7.37], [8.35, 1.52, 4.61], [1.71, 5.48, 0.36], [5.4, 1.34, 3.07]]}}, "density": {"method": "The volume that VASP's r²SCAN+rVV10 gave after the learned potential's quench.", "known_error": "It was 4% from the measured density (root mean square) in 45 oxide glasses and dense films.", "g_per_cm3": 6.17}, "thermal_conductivity": {"method": "Calculated by the harmonic theory of Allen and Feldman, in r²SCAN+rVV10 without spin, by our plane-wave PAW DFT code. That relaxed the cell's atoms again at its volume, to 0.003 eV/Å, and found its force constants by perturbation theory, at 500 eV and Γ. They were interpolated to 4×4×4 wavevectors, with the long-ranged forces of the Born charges. A mode's diffusivity sums its couplings to the others by the heat flux, and we gave that sum's delta function a Gaussian's standard deviation of 1.1 meV, which is four spacings of the lower half of the modes. The modes have Bose–Einstein statistics, and the structure is frozen at every temperature. Anharmonicity, the long free paths of sound waves, any electrons' heat and a film's interfaces are left out.", "known_error": "It usually reads low, and it failed its check on films. For about 55 bulk oxide glasses at room temperature, it gave a median 0.8 of the measured value, and 0.65 to 1.1 for eight in ten. About a quarter of those were measured as diffusivities, which we multiplied by our own heat capacities. For 19 oxide and nitride films the median was 0.8 too, but that range was 0.5 to 1.6, and it predicted the changes between one laboratory's films no better than assuming none. In–Zn and In–Ga–Zn oxides read 0.45 to 0.75, and no oxide of Hf or Zr could be checked. Other temperatures are nearly unchecked, and the cold values can be much lower still, as Si₃N₄'s was at 100 K.", "at_300_k_w_per_m_k": 0.646, "along_x_y_and_z_at_300_k_w_per_m_k": [0.681, 0.609, 0.647], "by_temperature_w_per_m_k": {"100 K": 0.337, "150 K": 0.454, "200 K": 0.538, "250 K": 0.6, "300 K": 0.646, "400 K": 0.705, "500 K": 0.74, "600 K": 0.761}}, "dielectric_response": {"method": "Perturbation theory in r²SCAN+rVV10 by our DFT code, on a shifted 2×2×2 mesh, with the ions' part from the harmonic modes at Γ. One soft mode can dominate that part in a cell.", "known_error": "These weren't themselves checked against measurements. In 356 oxide cells both constants were a median 2% above those of a method in VASP, whose static constant erred by about 25% against measured oxides. That one was 1.6 to 1.8 times too high for five of nine films with much La or Zr, and only 0.4 to 0.6 of the four highest measured constants, those of Nb₂O₅, SrTa₂O₆, LaLuO₃ and a bismuth borate.", "electronic_dielectric_constant": 4.39, "static_dielectric_constant": 24.0, "mean_born_charges_e": {"Nb": 6.01, "O": -2.44, "Ta": 6.33, "Te": 4.25, "Ti": 4.97}}, "run_times": ["r²SCAN+rVV10 relaxation, perturbation theory with a field and Allen–Feldman sums in our DFT code (99 atoms): 677 s on 16 vCPUs (AMD EPYC)."]}